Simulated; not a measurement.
{"formula": "Hg3TeS2", "space_group": "Cc", "property": "Seebeck coefficient against doping and temperature", "of": {"carriers": "electrons"}, "method": {"name": "Boltzmann equation at a constant relaxation time, on HSE06's bands with spin–orbit coupling, as our own script fitted them to its levels and r²SCAN's", "program": "The DFT code and BoltzTraP2 26.3.1", "known_error": "In our tests on five undoped semimetals at 300 K, it had the wrong sign in two, and missed the measured coefficients by 8 to 79 μV/K, while it gave another, Fe₂VAl, a false gap of about 1 eV. In later tests with the DFT code on ScAs and WSi₂, whose bands overlap by over 1 eV, it had the right signs, and missed their small coefficients by up to 7 μV/K. In our tests on 16 doped crystals with gaps under 1 eV in r²SCAN, it missed 66 measured coefficients by 20 μV/K in the median, and nine in ten by under 70."}, "notes": ["BoltzTraP2 interpolated the bands from 295 k-points that symmetry leaves distinct, and misses further points near the edges by about 6 meV.", "Each mass is that of one parabolic band with as many electrons and the same conductivity or Seebeck coefficient. Those are of the electrons alone, and count the undoped crystal's own among them.", "The values without an axis are for grains of all orientations side by side. In so low a symmetry the axes are the conductivity's principal ones, which are found anew at each doping and temperature.", "While one sign of carrier conducts, the coefficient depends on how the relaxation time changes with energy, and not on its length. The second set of values has scattering in proportion to the density of states, which in doped crystals missed measurements by more, nearly always falling short, and sometimes had the wrong sign.", "Doping only moves the Fermi level in the static crystal's bands, which is crude at 10²¹ per cm³. Phonon drag and polarons are left out, and whether the crystal can be so doped or so heated isn't calculated."], "caution": "Some of these results are doubtful; see the notes after them.", "structure": {"cell": {"a": 7.459, "b": 12.968, "c": 7.46, "beta": 109.43}, "sites": [["Hg", "4a", 0, 0.0798, 0], ["Hg", "4a", 0.0254, 0.2373, 0.5075], ["Hg", "4a", 0.0299, 0.3971, 0.0336], ["Te", "4a", 0.3967, 0.0842, 0.1377], ["S", "4a", 0.3907, 0.2595, 0.6401], ["S", "4a", 0.392, 0.4174, 0.1359]], "relaxed_in": "r²SCAN+rVV10", "starting_structure": "a calculated one from the Alexandria database"}, "values": {"seebeck_coefficient_microvolt_per_K": null}, "ground_state": {"method": "r²SCAN+rVV10", "program": "dft", "energy_above_hull_meV_per_atom": 43, "magnetic_order": "none"}, "notes_on_the_results": {"notes": ["The fit to HSE06's levels misses by more than our check allows. So the figures are only a guide, and aren't counted as this crystal's values.", "The bands are r²SCAN's, corrected by a fit to HSE06's own levels at 62 k-points. Near the edges the fit misses a point that is left out of it by about 52 meV, on average.", "The bands have next to no gap or overlap, against next to no gap or overlap in r²SCAN with spin–orbit coupling. A narrow gap or an overlap can change much with the method, and these results with it. HSE06 was made self-consistent on a thin k-mesh, which can widen a narrow gap by about 0.05 eV.", "Within 0.3 eV of their bottom, the conduction bands have minima at a point near k = (0, 0.03, 0) (2 valleys, in one spin–orbit branch). Here k is in the reciprocal axes of the conventional cell. Near the valence band's top the fit misses one of HSE06's own levels by 134 meV. Valleys with a barrier of under 15 meV between them count as one. Where the coupling parts the spins, a valley that is named for a point may lie beside it.", "If the real crystal has a gap, even HSE06 may leave it too narrow or closed, since the structure was relaxed without one, which can move the bonds that set it.", "The undoped crystal's own electrons and holes change the coefficient by 10 μV/K or more up to 10¹⁸ per cm³ at 600 K and up to 10¹⁹ at 900 K, and the second set's often at heavier doping and lower temperature too. Those values hang on the gap, and on giving electrons and holes the same relaxation time.", "The undoped values hang on the gap, and the coefficient above all on the assumption that electrons and holes have the same relaxation time. At 900 K the two sets disagree even in its sign, so the bands alone don't settle it.", "A null Seebeck coefficient at one doping is where the Fermi level would lie over 0.5 eV beyond the gap, which wasn't calculated.", "The highest power factor is sought among the dopings of 10¹⁷ to 10²¹ per cm³ that give the coefficient the carriers' own sign, and leave the Fermi level within 0.5 eV of the gap. At 300, 600 and 900 K its coefficient is under 100 μV/K in size, so the carriers' own conduction of heat would leave a poor thermoelectric.", "The remaining notes are on the crystal's structure and ground state.", "The ground state's bands, in r²SCAN+rVV10, touch or overlap only slightly, and that functional can close a real gap."]}, "run_times": {"this_property": ["r²SCAN single point, 2 runs (12 atoms): 14 s (3×3×3 k-mesh) and 5.9 min (288 k-points) on 4 vCPUs.", "r²SCAN single point with band energies (12 atoms, 135 k-points, bands at 211 k-points): 4 s on one H100 GPU.", "r²SCAN single point with band energies, 2 runs (12 atoms, 135 k-points): 24 s (bands at 16 k-points) and 31 s (bands at 15 k-points) on 4 vCPUs (AMD EPYC 9R45).", "r²SCAN+SOC single point with band energies, 9 runs (12 atoms, 180 k-points): from 52 s (bands at 8 k-points) to 1.7 min (bands at 69 k-points) on 16 vCPUs (AMD EPYC), summing to 12 min.", "Gaussian-process model of a hybrid's correction to the bands, 5 runs: 2 to 3 s each on 4 vCPUs (AMD EPYC), summing to 11 s.", "HSE06+SOC single point with band energies, 8 runs (12 atoms, 18 k-points, light settings): from 1.8 min to 2.1 min (both of those: bands at 6 k-points) on 32 vCPUs (AMD EPYC), summing to 16 min.", "BoltzTraP2, band interpolation and Boltzmann transport (12 atoms, 12 bands, 295 irreducible k-points): 16 s on 4 vCPUs (AMD EPYC).", "BoltzTraP2, band interpolation and search for valleys (12 atoms, 12 bands, 295 irreducible k-points): 14 s on 4 vCPUs (AMD EPYC).", "Together these used 12 vCPU-hours and 4 s of an H100."]}}